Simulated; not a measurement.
{"formula": "Cd4TeS3", "space_group": "R3m", "property": "lattice thermal conductivity", "of": {"temperature_K": 600}, "method": {"name": "the phonons' Boltzmann equation with three-phonon, four-phonon and isotope scattering, and wave-like tunnelling between branches, on forces from r²SCAN+rVV10", "program": "The DFT code, phono3py 4.13 and FourPhonon 1.3, with our own scripts for the force constants", "known_error": "In our tests near 300 K, some in PBEsol, crystals that were too anharmonic for this method or had imaginary modes came out at 0.3 to 4 times the measured value."}, "notes": ["Te and S are ordered here on sites with like surroundings, over which a real sample may mix them at random. The conductivity is the ordered model's. Scattering by disorder is left out, so the disordered alloy's may be several times lower, above all where it mixes unlike masses.", "An element's sites are numbered in the order in which the structure lists them.", "Wavevectors q are in the reciprocal axes of the conventional cell.", "The values leave out spin–orbit coupling.", "The remaining notes are on the crystal's structure and ground state.", "With spin–orbit coupling a gap in r²SCAN+rVV10 is usually too narrow, so it needn't be nearer the real one than the gap without."], "caution": "Some of these results are doubtful; see the notes after them.", "values": {"conductivity_W_per_m_K": null}, "structure": {"cell": {"a": 4.249, "c": 41.767}, "sites": [["Cd", "3a", 0, 0, 0], ["Cd", "3a", 0, 0, 0.2364], ["Cd", "3a", 0, 0, 0.4906], ["Cd", "3a", 0, 0, 0.745], ["Te", "3a", 0, 0, 0.3038], ["S", "3a", 0, 0, 0.0603], ["S", "3a", 0, 0, 0.5514], ["S", "3a", 0, 0, 0.8058]], "relaxed_in": "r²SCAN+rVV10", "starting_structure": "a calculated one from the Alexandria database"}, "ground_state": {"method": "r²SCAN+rVV10", "program": "dft", "energy_above_hull_meV_per_atom": 39, "magnetic_order": "none"}, "notes_on_the_results": {"notes": ["The conductivity isn't settled, since in displacements as large as thermal motion's at 600 K the cubic forces are 34.3% of the harmonic ones, and we trust force constants of the lattice at rest only up to 30%. Its phonons' widths are on average 5.0% of their frequencies. The fitted force constants give no imaginary phonon.", "The solution itself came to 1.43 W/(m K), as a mean over directions. That and the figures below may be far off, and count as no values. In our tests, crystals that were too anharmonic mostly came out at 0.4 to 0.9 times their measured conductivities, but CuI at 4 times. The force constants were fitted to the forces in 170 randomly displaced supercells, without the long-range forces of Born charges, for which the crystal's gap in r²SCAN+rVV10 is too narrow.", "By direction, the solution came to 1.57 W/(m K) in the plane of a and b, and 1.15 along c.", "The heat capacity is 1.50 MJ/(m³ K). In displacements as large as classical thermal motion's, the cubic forces are 34% of the harmonic ones. The strongest bonds set that figure, which says little of a loosely held atom. Over all the modes, most of which carry little heat, the phonons' widths are on average 5.0% of their frequencies, and would be 2.1% without four-phonon scattering. Four-phonon collisions make 46% of the scattering of those that carry the heat.", "Half of the heat is carried by phonons below 38 cm⁻¹, and nine tenths below 99, in a spectrum that reaches 294 and whose widest gap runs from 176 to 221. Half is carried by free paths of over 10 nm, in modes that hold 2.6% of the heat capacity. Half is carried by phonons that are faster than 1.6 km/s, and half by those that live longer than 6.5 ps. These medians follow whichever modes still carry the heat, so more scattering can raise them.", "By frequency, in steps of 20 cm⁻¹ from zero, the shares of the heat are 20, 33, 22, 10, 6 and 5%, with 4% above 120. By branch, counted from the lowest at each wavevector, the first 6 carry 15, 16, 9, 9, 8 and 6%, and the other 18 together 37%.", "These are the 8 modes with the largest shares of the heat on this mesh of 1,521 wavevectors, each with its number of equivalent wavevectors, its frequency, speed and lifetime, and their joint share: branch 3 at q = (0, 0, 1/3), ×2, 11 cm⁻¹, 4.0 km/s, 230 ps, 4.6%; branch 2 at q = (1/13, 0, 2/3), ×6, 16 cm⁻¹, 2.0 km/s, 60 ps, 2.1%; branch 1 at q = (1/13, 0, 0), ×6, 11 cm⁻¹, 1.6 km/s, 48 ps, 1.7%; branch 1 at q = (1/13, 0, 1/3), ×6, 11 cm⁻¹, 1.6 km/s, 62 ps, 1.7%; branch 5 at q = (1/13, 0, 1/3), ×6, 32 cm⁻¹, 3.1 km/s, 14 ps, 1.5%; branch 1 at q = (0, 1/13, 1/3), ×6, 13 cm⁻¹, 1.9 km/s, 33 ps, 1.4%; branch 4 at q = (1/13, 0, 0), ×6, 26 cm⁻¹, 2.8 km/s, 11 ps, 1.2%; branch 4 at q = (0, 1/13, 1/3), ×6, 27 cm⁻¹, 2.8 km/s, 12 ps, 1.0%. The modes nearest Γ also stand for the longer waves that the mesh misses, so their shares, and those of the lowest frequencies, depend on the mesh. The four-phonon rates are sampled at random, so the lifetime and share of a mode that is scattered mostly that way can be far off.", "It would be 116% higher without four-phonon scattering, 1% higher with one isotope of each element, and 2% lower by relaxation times, which treat every collision as resisting the flow. The rise without four-phonon scattering is more than those collisions' share suggests, partly since it rests on modes with little other scattering, which are sampled coarsely. Tunnelling between modes gives 9% of it, or 0.13 W/(m K), which is left out of the shares of the heat above. In grains of 100 nm, whose walls scatter every phonon, it is 1.18 W/(m K), or 83% as much. Of the heat in those grains, tunnelling aside, half is carried below 45 cm⁻¹ and nine tenths below 103, and the lowest three branches carry 33%. With the bulk crystal's tunnelling, the conductivity within such a grain is 1.37 W/(m K) along a, 1.37 along b and 0.79 along c. Tunnelling isn't calculated again for the mean values without four-phonon scattering, with one isotope of each element and in grains, but is held at 0.13 W/(m K).", "By the fitted force constants, the lowest optical mode at Γ is 23 cm⁻¹, moving the atoms mostly perpendicular to c, with 64% of its kinetic energy on Cd (29% on Cd1 and 24% on Cd2) and 28% on Te; and the lowest mode of the waves that double the cell, at q = (0, 0, 3/2), is 15 cm⁻¹, moving the atoms mostly perpendicular to c, with 62% of its kinetic energy on Cd (29% on Cd1 and 20% on Cd4) and 29% on Te. Under 40 cm⁻¹ the fit can be off by tens of cm⁻¹, and can hide a weak instability.", "At 600 K its phonons are strongly damped. Heat then also shifts their frequencies, which is left out, and can change the value by a third or more.", "A separate calculation of its harmonic spectrum, by frozen waves, found no imaginary mode at its own wavevectors.", "The remaining notes are on the crystal's structure and ground state.", "In r²SCAN+rVV10, a gap as narrow as this crystal's is often half the real one, or less."]}, "run_times": {"this_property": ["Drawing of randomly displaced supercells: 2 s on 4 vCPUs (Intel Xeon).", "r²SCAN+rVV10 single point, 74 runs: from 29 s (32 atoms, 18 k-points) to 6.4 min (40 atoms, 24 k-points) on 4 vCPUs, summing to 2.0 h.", "r²SCAN+rVV10 single point, 77 runs: from 12 s (24 atoms, 36 k-points) to 69 s (40 atoms, 24 k-points) on 16 vCPUs, summing to 33 min.", "r²SCAN+rVV10 single point, 23 runs: from 3 s (32 atoms, 24 k-points) to 4 s (40 atoms, 48 k-points) on one H100 GPU, summing to 79 s.", "phono3py and FourPhonon, phonon Boltzmann transport with three-phonon scattering and randomly sampled four-phonon processes, after a fit of force constants to given forces (8 atoms, 1,521 three-phonon q-points): 2.8 min on 16 vCPUs (AMD EPYC).", "Together these used 17 vCPU-hours and 79 s of an H100."]}}